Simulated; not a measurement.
{"formula": "LaMg7Ni5", "space_group": "Imm2", "property": "electric field gradients and quadrupole couplings", "method": {"name": "r²SCAN", "program": "our DFT code", "known_error": "In our tests on 74 crystals, 83 quadrupole couplings of various elements lay typically 10% from the measured ones, and within 25% four times in five, though small ones can be far off."}, "notes": ["The gradients are for atoms at rest. Vzz is the tensor's principal value of largest size. A coupling is the size of eQVzz/h, for the isotope's tabulated quadrupole moment Q (Stone, IAEA, INDC(NDS)-0833, 2021). A site's number counts its element's sites in the structure's order."], "caution": "Some of these results are doubtful; see the notes after them.", "values": {"sites": {"La": {"Vzz_1e21_V_per_m2": -1.17, "asymmetry": 0.33, "Vzz_axis": "along b (towards a neighbouring Mg)", "isotope": "139La", "quadrupole_coupling_size_MHz": 5.82, "highest_NQR_line_MHz": 1.23}, "Mg1": {"Vzz_1e21_V_per_m2": 1.84, "asymmetry": 0.43, "isotope": "25Mg", "quadrupole_coupling_size_MHz": 8.84, "highest_NQR_line_MHz": 2.56}, "Mg2": {"Vzz_1e21_V_per_m2": 1.27, "asymmetry": 0.88, "isotope": "25Mg", "quadrupole_coupling_size_MHz": 6.1, "highest_NQR_line_MHz": 1.64}, "Mg3": {"Vzz_1e21_V_per_m2": -1.9, "asymmetry": 0.88, "isotope": "25Mg", "quadrupole_coupling_size_MHz": 9.14, "highest_NQR_line_MHz": 2.47}, "Mg4": {"Vzz_1e21_V_per_m2": -2.02, "asymmetry": 0.56, "isotope": "25Mg", "quadrupole_coupling_size_MHz": 9.73, "highest_NQR_line_MHz": 2.77}, "Mg5": {"Vzz_1e21_V_per_m2": -1.63, "asymmetry": 0.78, "isotope": "25Mg", "quadrupole_coupling_size_MHz": 7.85, "highest_NQR_line_MHz": 2.16}, "Ni1": {"Vzz_1e21_V_per_m2": -2.09, "asymmetry": 0.21, "isotope": "61Ni", "quadrupole_coupling_size_MHz": 8.18, "highest_NQR_line_MHz": 4.12}, "Ni2": {"Vzz_1e21_V_per_m2": -3.24, "asymmetry": 0.05, "isotope": "61Ni", "quadrupole_coupling_size_MHz": 12.7, "highest_NQR_line_MHz": 6.35}}}, "structure": {"cell": {"a": 5.281, "b": 9.087, "c": 9.173}, "sites": [["La", "2a", 0, 0, 0], ["Mg", "2a", 0, 0, 0.3171], ["Mg", "2a", 0, 0, 0.6376], ["Mg", "2b", 0, 0.5, 0.2233], ["Mg", "4d", 0, 0.2909, 0.4587], ["Mg", "4d", 0, 0.3424, 0.9335], ["Ni", "2b", 0, 0.5, 0.6796], ["Ni", "8e", 0.2448, 0.2404, 0.198]], "relaxed_in": "r²SCAN", "starting_structure": "a calculated one from the Alexandria database"}, "ground_state": {"method": "r²SCAN", "program": "our DFT code", "energy_above_hull_meV_per_atom": 81, "magnetic_order": "none"}, "notes_on_the_results": {"notes": ["The gradient at Ni1 and Ni2 is less sure than the known error says. In our repeats of gradients over 0.3 × 10²¹ V/m² that passed our other checks, our DFT code's and VASP's sizes differed by over a quarter at 17 of 48 sites of Ni and 12 of 44 of Ir, against 4% of all others.", "At Mg1, Mg2, Mg3, Mg4, Mg5, Ni1 and Ni2, a coarser mesh of k-points may change the gradient by up to a quarter, or by 0.04 × 10²¹ V/m² where it is small.", "Where the asymmetry is near 1, Vzz's sign and axis say little."]}, "run_times": {"this_property": ["Our DFT code, r²SCAN single point with electric field gradients, 2 runs (13 atoms): 26 s (864 k-points) and 28 s (384 k-points) on 16 vCPUs."]}}